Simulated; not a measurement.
{"formula": "Ba4Au3Ge", "space_group": "Pmm2", "property": "orbital make-up of the electronic states", "method": {"name": "r²SCAN, with Löwdin's projections of the states", "program": "our DFT code", "known_error": "In our tests on 61 crystals, our DFT code and VASP agreed within 0.05 eV on a centre and 1 point on a share nine times in ten, but another choice of orbitals often changes a share by 10 to 60% of itself, and typically moves a centre by 0.1 eV, or by 0.3 for an early metal's d and 0.7 for a metal's p."}, "notes": ["Our DFT code projects the states on free atoms' orbitals, made orthogonal by Löwdin's method, and our own script averages over energy, so counts and shares are approximate.", "A shell's centre is the mean energy of the middle 80% of its filled states, over all its element's atoms, and its marks are the means around their 10% and 90% points. Its count includes its share of the bonds, so a formally empty shell has one too.", "Energies are from the Fermi level, and states are counted down to −12 eV, or −17 for Ba 5p, Ge 4s and Ge 4p. A shell may have gaps between its marks, so its centre is a mean and needn't be a level. Weight in a distant band can pull a mark far out, and the centre too.", "Densities of states are of both spins, and are converged to about 5%, except beside narrow peaks and in dips. Those at the Fermi level are averaged over about 0.1 eV, so beside a steep edge they take in its tail.", "The rest of the states lies in shells that aren't named, such as most elements' outer s, or in no orbital, as between the atoms. Most metals' empty p shells aren't projected on, so their neighbours' counts and shares take in part of that weight.", "The empty d shell of Ba is projected on for the shares, and not for the counts.", "The d shell of Ba is wide enough to take in part of the neighbours' states, so its weight at the Fermi level can be too high.", "These states are calculated without spin–orbit coupling, which would split Au 5d and Ba 5p."], "structure": {"cell": {"a": 4.739, "b": 4.798, "c": 11.846}, "sites": [["Ba", "1a", 0, 0, 0], ["Ba", "1b", 0, 0.5, 0.2728], ["Ba", "1c", 0.5, 0, 0.4977], ["Ba", "1d", 0.5, 0.5, 0.7802], ["Au", "1a", 0, 0, 0.7106], ["Au", "1b", 0, 0.5, 0.5633], ["Au", "1c", 0.5, 0, 0.1988], ["Ge", "1d", 0.5, 0.5, 0.0739]], "relaxed_in": "r²SCAN", "starting_structure": "a calculated one from the Alexandria database"}, "values": {"filled_shells": {"Ba 5p": {"electrons_per_atom": 6.0, "centre_eV": -14.22, "lower_mark_eV": -14.6, "upper_mark_eV": -13.8}, "Au 5d": {"electrons_per_atom": 9.8, "centre_eV": -4.61, "lower_mark_eV": -5.3, "upper_mark_eV": -3.9}, "Ge 4s": {"electrons_per_atom": 1.8, "centre_eV": -7.78, "lower_mark_eV": -8.5, "upper_mark_eV": -4.1}, "Ge 4p": {"electrons_per_atom": 3.9, "centre_eV": -1.44, "lower_mark_eV": -4.9, "upper_mark_eV": -0.4}}, "states_at_the_fermi_level_per_eV_per_atom": 0.6, "mean_states_per_eV_per_atom_in_ranges_from_the_fermi_level": {"−1.5 to 0 eV": 0.53, "−0.3 to 0 eV": 0.52, "0 to 0.3 eV": 0.69, "0 to 1.5 eV": 0.96}, "shares_at_the_fermi_level_percent": {"Ba 5d": 57, "Ge 4p": 14, "Au 5d": 3, "the rest": 26}, "states_at_the_fermi_level_per_eV_per_atom_of_its_element": {"Ba 5d": 0.69, "Au 5d": 0.047, "Ge 4s": 0.022, "Ge 4p": 0.66}}, "ground_state": {"method": "r²SCAN", "program": "our DFT code", "energy_above_hull_meV_per_atom": 49, "magnetic_order": "none"}, "notes_on_the_results": {"notes": ["Within 1.5 eV of the Fermi level the density of states, per eV and atom and averaged over about 0.1 eV, is highest (1.34) at +1.30 eV. Within 1.5 eV of the Fermi level it is lowest (0.33) at the lower end of that range."]}, "run_times": {"this_property": ["Our DFT code, r²SCAN single point with density of states, 2 runs (8 atoms, 192 k-points, 1,176-point k-mesh for the density of states): 62 s to 2.0 min each on 16 vCPUs (Intel Xeon).", "Of these, the runs added for the analysis of the shells (methods run: r²SCAN) used 17 vCPU-minutes.", "Of these, the runs added for the analysis of the Fermi level (methods run: r²SCAN) used 31 vCPU-minutes.", "A calculation may also rest on runs that weren't added for it."]}}